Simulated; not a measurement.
{"formula": "Ba3Te2Se", "space_group": "P-3m1", "property": "band gap under pressure", "method": {"name": "r²SCAN+rVV10, from cells of slightly less and more volume with the shape and atoms relaxed, at 0 K", "program": "dft", "known_error": "In our tests of r²SCAN on nine mostly stiff crystals without moments, the gap's dE/d ln V was on average 1.0 eV from the measured one and its dE/dP 7 meV per GPa, though a soft crystal's error per GPa can be many times that."}, "notes": ["The slopes leave out spin–orbit coupling, which can change them.", "The remaining notes are on the crystal's structure and ground state.", "The gap in r²SCAN+rVV10 is typically 20 to 30% too narrow, by our tests.", "With spin–orbit coupling a gap in r²SCAN+rVV10 is usually too narrow, so it needn't be nearer the real one than the gap without."], "values": {"gap_slope_with_pressure_meV_per_GPa": -56.5, "gap_slope_with_log_volume_eV": 1.97, "least_direct_gap_slope_with_log_volume_eV": 2.05, "hydrostatic_bulk_modulus_GPa": 34.8}, "structure": {"cell": {"a": 4.859, "c": 11.935}, "sites": [["Ba", "1a", 0, 0, 0], ["Ba", "2d", "1/3", "2/3", 0.3464], ["Te", "2d", "1/3", "2/3", 0.8269], ["Se", "1b", 0, 0, 0.5]], "relaxed_in": "r²SCAN+rVV10", "starting_structure": "a calculated one from the Open Quantum Materials Database"}, "ground_state": {"method": "r²SCAN+rVV10", "program": "dft", "energy_above_hull_meV_per_atom": 11, "band_gap_eV": 1.93, "band_gap_with_spin_orbit_eV": 1.68, "magnetic_order": "none"}, "notes_on_the_results": {"notes": ["With 2% less and more volume (steps of 0.02 in ln V), and the shape and atoms relaxed, the pressure changes by +0.73 and −0.67 GPa, which is a bulk modulus of 34.8 GPa. Each 1% of volume changes a by 0.34% and c by 0.33%.", "The r²SCAN+rVV10 gap changes by −40 meV when squeezed and by +39 meV when stretched, so dE/d ln V is 1.97 eV and dE/dP is −56.5 meV per GPa.", "The least direct gap changes by −42 meV when squeezed and by +40 meV when stretched, so its dE/d ln V is 2.05 eV and its dE/dP is −58.9 meV per GPa."]}, "run_times": {"this_property": ["r²SCAN+rVV10 relaxation in a fixed cell, 5 runs (6 atoms, 243 k-points): from 6 s (1 step) to 12 s (3 steps) on 16 vCPUs (AMD EPYC), summing to 41 s.", "r²SCAN+rVV10 single point with band energies, 3 runs (6 atoms, 50 k-points, bands at 15 k-points): 6 to 8 s each on 4 vCPUs (AMD EPYC), summing to 21 s.", "Together these used 12 vCPU-minutes."]}}